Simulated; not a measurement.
{"formula": "Hf6PtAs2", "space_group": "P-62m", "property": "Bader charges", "method": {"name": "r²SCAN, with Bader's analysis of the density", "program": "our DFT code", "known_error": "In our tests on over 100 crystals, our DFT code's and VASP's mean charges of an element differed by 0.01 e in the median, and by about 0.3 e at most, in perchlorates, where our DFT code's match a calculation with all the electrons."}, "notes": ["Sites are numbered by element in the order of the structure's list, and are given only where an element's atoms differ by 0.05 e or more.", "A Bader charge is not an oxidation state: in a salt it's usually smaller, and in an alloy it also counts how the atoms share the space.", "Our own script averages the atoms' charges, and gives any maximum of the density on a bond between two like atoms of a non-metal or metalloid to those atoms.", "Electrons between the atoms, as in an electride, count as an atom's unless the density has a maximum there.", "The values leave out spin–orbit coupling."], "values": {"mean_charges_e": {"Hf": 1.06, "Pt": -2.6, "As": -1.88}, "charges_of_unlike_sites_e": {"Hf1": 0.98, "Hf2": 1.14}, "mean_basin_volumes_Å3": {"Hf": 16.8, "Pt": 25.6, "As": 24.4}}, "structure": {"cell": {"a": 7.495, "c": 3.598}, "sites": [["Hf", "3f", 0.4101, 0, 0], ["Hf", "3g", 0.7408, 0, 0.5], ["Pt", "1a", 0, 0, 0], ["As", "2d", "1/3", "2/3", 0.5]], "relaxed_in": "r²SCAN", "starting_structure": "a calculated one from the Alexandria database"}, "ground_state": {"method": "r²SCAN", "program": "our DFT code", "energy_above_hull_meV_per_atom": 40, "magnetic_order": "none"}, "run_times": {"this_property": ["Our DFT code, r²SCAN single point with Bader charges (9 atoms, 686 k-points): 2.2 min on 4 vCPUs (Intel Xeon)."]}}